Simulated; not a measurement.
{"formula": "CuSCN", "space_group": "P6_3mc", "property": "point defect", "of": {"defect": "As on S's site"}, "method": {"name": "r²SCAN supercell at one k-point, searched from several starting structures in PBEsol, corrected for its size, and set against HSE06's band edges", "program": "VASP 6.6.1, with our DFT code for the band edges and the permittivity, and pydefect 0.10.1 for the correction", "known_error": "Twenty-four acceptors' levels were 0.26 eV from measured ones on average, and mostly too deep; formation energies were 0.5 eV off for Schottky and Frenkel pairs, nearly all in halides, and a like calculation of neutral oxygen vacancies was 0.8 eV off."}, "notes": ["Charges from +3 to −1 were calculated, in a supercell of 56 atoms whose images lie 10.0 Å apart. There, at one mean-value k-point, away from Γ, VASP relaxed 14 defect structures with PBEsol, and then, with r²SCAN, the best at each charge that the defect held. A relaxation stops, often at its first step in the second functional, once it is predicted to gain under 4 meV more in the first or 8 meV in the second, and that gain is counted. One that runs out of steps may have up to 50 meV left. The size correction (after Kumagai and Oba) uses a static permittivity of 4.8 to 6.4 by axis.", "Each charge's spin was chosen at a k-point that splits degenerate levels, and in PBEsol unless another came close there, so a higher one may be the true one. Only the nearest neighbours are listed, so longer bonds may be left out. HSE06 often makes so wide a gap too narrow, by a few tenths of an eV or, in the widest, by over 2 eV, so levels may lie further from one edge or both than is given, and one just inside the true gap may be missed. The edges' error also passes into the formation energies of charged states, and of those with a shallow or localised carrier.", "The remaining notes are on the crystal's structure and ground state.", "r²SCAN puts Cu's and Ag's filled d levels too high, so such a compound's gap is typically 0.6 to 1.1 eV too narrow, and can close."], "caution": "Some of these results are doubtful; see the notes after them.", "values": {"host_band_gap_eV": 3.2, "stable_charges": [0, -1], "further_charges_may_be_stable": true, "transition_levels": [{"charges": "0/-1", "above_valence_band_eV": 1.28, "below_conduction_band_eV": 1.92}], "formation_energy_with_fermi_level_at_valence_band_top_eV": {"0": 1.32, "-1": 2.6}, "formation_energy_with_fermi_level_in_mid_gap_eV": 1.0, "growth_for_these_energies": {"chemical_potentials_from_elements_at_0_K_eV": {"As": -0.39, "S": -0.42}, "in_equilibrium_with": ["the phases into which the crystal would decompose, in its place", "solid CuS from our own calculations", "solid Cu₃S₂ (structure by analogy)", "solid Cu₉As₄S₁₂ (structure by analogy)"]}, "unpaired_electrons": {"0": 1, "-1": 0}, "capture_of_a_carrier": {"charge_before": 0, "captures": "electron", "zero_phonon_line_eV": 1.92, "relaxation_energy_eV": 0.14, "mean_phonon_energy_meV": null, "huang_rhys_factor": null, "classical_barrier_to_nonradiative_capture_eV": null, "emission_peak_if_radiative_eV": 1.78, "emission_width_at_300_K_eV": 0.2}}, "structure": {"cell": {"a": 3.789, "c": 10.915}, "sites": [["Cu", "2b", "1/3", "2/3", 0], ["C", "2b", "1/3", "2/3", 0.2793], ["N", "2b", "1/3", "2/3", 0.1726], ["S", "2b", "1/3", "2/3", 0.4315]], "relaxed_in": "r²SCAN", "starting_structure": "a calculated one from the Materials Project"}, "ground_state": {"method": "r²SCAN", "program": "our DFT code", "energy_above_hull_meV_per_atom": 286, "magnetic_order": "none"}, "notes_on_the_results": {"notes": ["Aligned by the mean electrostatic potential, HSE06's valence-band top lies 0.64 eV below r²SCAN's, and its conduction-band bottom 0.36 eV above r²SCAN's, whose gap is 2.20 eV with the supercell's settings. Unless it is said below, a deep level stays put while those edges move, so its depth changes by that edge's shift.", "At a charge of −1, it has 1 C at 1.86 Å and 3 Cu at 2.32 Å, where S had 1 C at 1.66 Å and 3 Cu at 2.31 Å. At a charge of 0, with one unpaired electron and 54% of the atoms' spin on one As and three Cu, it has 1 C at 1.86 Å and 3 Cu at 2.28 to 2.36 Å, where S had 1 C at 1.66 Å and 3 Cu at 2.31 Å. At a charge of +1, with two unpaired electrons and 46% of the atoms' spin on one As and three Cu, it has 1 C at 1.86 Å and 3 Cu at 2.36 Å, where S had 1 C at 1.66 Å and 3 Cu at 2.31 Å.", "By these energies the crystal can't form from N₂ at 1000 K and 1 bar (−1.03 eV for N), so, of the growths that its competing phases allow, the one that needs the least of that gas is taken, whether or not it is the best. These energies put the crystal 282 meV per atom above its competing phases of other formulas, so it is taken as level with them, which narrows the chemical potentials' range or fixes them.", "At a charge of 0 the defect can capture an electron from the conduction-band bottom, which frees 1.92 eV. The atoms then move, by 2.1 amu^½ Å in mass-weighted distance, and give 0.14 eV to phonons, so the emission peaks at 1.78 eV. Of that relaxation, 0.06 eV is the correction for the cell's size, mostly for the ions' polarisation beyond it. The motion and its forces are only those within the cell. They relax too little within the cell for the phonons' energy to be told from noise, but by a classical estimate the band is 0.20 eV wide at half its height at 300 K. As it came, that energy is 54 meV, for a Huang–Rhys factor of 2.5, which is only for information. The two states' parabolas cross 5.8 eV up, which is the classical barrier to capture without light. Any error in HSE06's gap passes into these energies. With so little relaxation the barrier can't be told from noise either. The electron is taken from its band's edge, though by this method it first traps itself in this crystal, by 0.42 eV, which would lower the zero-phonon line by as much. In our tests in GaN, this method's emission peaks were 0.15 to 0.9 eV too low.", "These further numbers aren't settled. At a charge of 0 the search for a trapped hole found one that is bound by 1.21 eV, but only 20% of it lies on its leading atom. The distortion that traps the hole costs 0.14 eV, so that its light would peak at 1.85 eV.", "The energy at a charge of +1 turns on whether one of its orbitals shifts with a band edge from r²SCAN to HSE06, so neither that nor its levels are settled. Whether a charge more positive than 0 is stable isn't known, since that turns on an energy that this method can't give.", "These numbers aren't settled, and are only for information. With the Fermi level at the valence-band top, the formation energy came out at 1.15 eV at a charge of +1. Counted from the valence-band top, the runs put the level (+1/0) at 0.17 eV.", "With the Fermi level less than 0.60 eV below the conduction-band bottom its energy is below zero, so it would form until it had pushed the Fermi level back. No growth is in equilibrium with so unstable a crystal. Its own atoms' chemical potentials are on average 0.28 eV higher than those that are used, and one element's may be many times that, which would shift the formation energies, but not the levels."]}, "run_times": {"this_property": ["Our DFT code, r²SCAN single point (8 atoms, 108 k-points): 6 s on 4 vCPUs (Intel Xeon 6975P-C).", "Our DFT code, HSE06 single point with band energies (8 atoms, 108 k-points, bands at 2 k-points): 28 s on 16 vCPUs (AMD EPYC).", "Our DFT code, r²SCAN single point with band energies (8 atoms, 192 k-points, bands at 4 k-points): 6 s on 4 vCPUs (Intel Xeon 6975P-C).", "Our DFT code, r²SCAN DFPT Γ-point phonons, permittivity and Born charges with their ground state (8 atoms, 147 k-points, further k-points of its own for the field's response): 1.9 min on 4 vCPUs (Intel Xeon Platinum 8259CL).", "pydefect, finite-size charge corrections, 23 runs: 2 to 5 s each on 4 vCPUs (AMD EPYC), summing to 81 s.", "Its runs, timed or not, include those on the perfect crystal, and any on an element, but not those behind its hull of competing phases."]}}